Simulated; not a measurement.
{"formula": "Na2BeSiO4", "space_group": "P2_1/c", "property": "point defect", "of": {"defect": "Be on Si's site"}, "method": {"name": "DD-RSH-CAM supercell at one k-point, with the atoms held where r²SCAN left them after a search in PBEsol, and corrected for its size", "program": "VASP 6.6.1, with our DFT code for the band gap and the permittivities, and pydefect 0.10.1 for the correction"}, "notes": ["Charges from +2 to −2 were calculated, in a supercell of 128 atoms whose images lie 12.1 Å apart. There, at one mean-value k-point, away from Γ, VASP relaxed 17 defect structures with PBEsol, and then, with r²SCAN, the best at each charge that the defect held. A relaxation stops, often at its first step in the second functional, once it is predicted to gain under 4 meV more in the first or 8 meV in the second, and that gain is counted. One that runs out of steps may have up to 50 meV left. The size correction (after Kumagai and Oba) uses a static permittivity of 4.8 to 7.7 by axis.", "The remaining notes are on the crystal's structure and ground state.", "The gap in r²SCAN is typically 20 to 30% too narrow, by our tests."], "caution": "Some of these results are doubtful; see the notes after them.", "structure": {"cell": {"a": 7.023, "b": 4.938, "c": 9.896, "beta": 90.03}, "sites": [["Na", "4e", 0.0015, 0.2097, 0.1102], ["Na", "4e", 0.2642, 0.6837, 0.1397], ["Be", "4e", 0.499, 0.6582, 0.412], ["Si", "4e", 0.278, 0.156, 0.3419], ["O", "4e", 0.0605, 0.2354, 0.3756], ["O", "4e", 0.3143, 0.6635, 0.8787], ["O", "4e", 0.3174, 0.207, 0.1807], ["O", "4e", 0.4385, 0.168, 0.9254]], "relaxed_in": "r²SCAN", "starting_structure": "a calculated one from the Materials Project"}, "values": {"stable_charges": null, "transition_levels": null}, "ground_state": {"method": "r²SCAN", "program": "our DFT code", "energy_above_hull_meV_per_atom": 0, "magnetic_order": "none"}, "notes_on_the_results": {"notes": ["VASP then ran DD-RSH-CAM on five of the defect's structures and on the perfect cell, with the atoms held. Those are the states that were stable in r²SCAN or might become so, and the hybrid hasn't tested any other charge. The valence-band top is the perfect cell's highest level, moved by r²SCAN's step from its k-point to the true top, and the gap of 9.3 eV is DD-RSH-CAM's by our DFT code. DD-RSH-CAM's share of exact exchange falls from 100% at short range to 40% at long range, which is the inverse of the crystal's electronic permittivity, and is half way between at 0.3 Å.", "Its levels in DD-RSH-CAM aren't settled, since not every run finished soundly.", "Counting from the valence-band top, the study from r²SCAN's energies, in HSE06's gap of 6.5 eV, has (+1/0) at 1.46 eV; (0/−1) at 1.97 eV; (−1/−2) at 3.30 eV. That puts (+1/0) 5.07 eV, (0/−1) 4.56 eV and (−1/−2) 3.23 eV below HSE06's conduction-band bottom. Not all of that study's levels are settled.", "These further numbers aren't settled. By DD-RSH-CAM's own states, at +1, 0, −1 and −2, (+1/−1) lies 3.60 eV above the valence-band top, and (−1/−2) lies 3.68 eV below the conduction-band bottom."], "on_the_method": {"known_error": "This sort of defect wasn't checked systematically, but donors' levels deeper than 0.1 eV were 0.4 eV from measured ones on average, and anion vacancies' 0.2 eV."}}, "run_times": {"this_property": ["Our DFT code, r²SCAN DFPT permittivity and Born charges with their ground state (32 atoms, 32 k-points, further k-points of its own for the field's response): 25 s on 4 vCPUs (AMD EPYC 9R45).", "Our DFT code, RPA@r²SCAN dielectric matrix at one q-point with its ground state (32 atoms, 2 k-points, 1,432 empty bands, 150 eV screening cutoff): 49 s on 16 vCPUs (AMD EPYC).", "Our DFT code, DD-RSH-CAM single point (32 atoms, 18 k-points): 34 s on 16 vCPUs (AMD EPYC 9R45).", "Our DFT code, DD-RSH-CAM's screened stand-in single point with band energies (32 atoms, 18 k-points, bands at 1 k-point): 1.7 min on 16 vCPUs (Intel Xeon).", "Our DFT code, r²SCAN single point (32 atoms, 32 k-points): 15 s on 4 vCPUs (Intel Xeon 6975P-C).", "Our DFT code, HSE06 single point with band energies (32 atoms, 18 k-points, bands at 1 k-point): 2.2 min on 16 vCPUs (Intel Xeon).", "Our DFT code, r²SCAN single point with band energies (32 atoms, 72 k-points, bands at 4 k-points): 41 s on 4 vCPUs (Intel Xeon Platinum 8488C).", "Our DFT code, r²SCAN DFPT Γ-point phonons, permittivity and Born charges with their ground state (32 atoms, 32 k-points, further k-points of its own for the field's response): 40 s on 16 vCPUs (AMD EPYC).", "pydefect, finite-size charge corrections, 19 runs: 2 to 3 s each on 4 vCPUs, summing to 39 s.", "Its runs, timed or not, include those on the perfect crystal, and the semilocal search for the defect's structures."]}}